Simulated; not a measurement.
{"formula": "Rh2CrAl", "space_group": "P4/mmm", "property": "magnetocrystalline anisotropy and orbital moments", "method": {"name": "r²SCAN with spin–orbit coupling, in the projected form, by second variation, summed by tetrahedra", "program": "dft", "known_error": "On 20 ferromagnetic metals in our tests, given their measured structures and orders, it had the measured easy direction for 16 and the anisotropy constant within a factor of two for 10, but another order can reverse its sign. r²SCAN has no unique form for spins that can tilt. On 60 random magnets with small cells, in the DFT code but with smearing, older PAW data and coarser k-meshes, the spin–orbit part in its multicollinear form, which we trust less, differed from the projected form's by a median of 21%, and had the other sign for 6. In the projected form, second variation came within 10% of self-consistent runs for 56 of the 58 of those that had both."}, "notes": ["The anisotropy is for 0 K, and includes the dipolar energy. We haven't tested the orbital moments against measurements.", "The remaining notes are on the crystal's structure and ground state.", "r²SCAN puts the magnetic metals Cr, Fe and Co too low in energy beside many of their compounds, so one that has been made can seem unstable, most of all where that element is among its competing phases.", "r²SCAN can give a metal moments that are too large, or that the real one lacks, and can choose the wrong order."], "structure": {"cell": {"a": 4.245, "c": 3.009}, "sites": [["Rh", "2e", 0, 0.5, 0.5], ["Cr", "1a", 0, 0, 0], ["Al", "1c", 0.5, 0.5, 0]], "relaxed_in": "r²SCAN", "starting_structure": "a calculated one from the Alexandria database"}, "values": {"anisotropy_constant_MJ_per_m3": -0.73, "anisotropy_energy_meV_per_magnetic_atom": -0.25, "easy_plane_at_right_angles_to": "c", "direction_is_clear_of_the_k_point_error": true, "orbital_moments_μB": {"spins along c": {"Cr": 0.007}, "spins along a": {"Cr": 0.005}}}, "ground_state": {"method": "r²SCAN", "program": "dft", "energy_above_hull_meV_per_atom": 6, "magnetic_order": "antiferromagnetic"}, "notes_on_the_results": {"notes": ["In the calculated order, spins are opposed in all of the Cr–Cr pairs at 3.01 Å and in all at 4.24 Å. The real crystal's pattern can be another.", "Spin–orbit coupling is added to the collinear state by second variation. In r²SCAN the spin moments within atomic spheres are Cr ±3.05 μB.", "The spins lie in the plane at right angles to c. Along c they cost 0.247 meV per magnetic atom more, so K = −0.73 MJ/m³, to within about 0.03 from the k-points and how they are summed.", "In meV per magnetic atom, the energy along a less that along c is made of −0.198 from spin–orbit coupling in second variation with smearing, −0.007 from removing the smearing and −0.042 from the dipolar fields between the atoms (without a sample's shape). Half the change in each element's spin–orbit energy is Rh −0.159, Cr −0.045, Al +0.000. That splits what two elements cause together equally between them, and would add up to the first part if second order were exact.", "Orbital moments are means over a site's atoms, projected on orthogonalised (Löwdin) atomic orbitals, in second variation, and positive where parallel to the atom's spin.", "The dipolar part is summed over the spin density of the run without spin–orbit coupling. It leaves out each atom's field on itself, taking an atom to be all the points that lie nearest to it. With touching spheres as the atoms, it would be −0.043 meV per magnetic atom, in place of −0.042.", "In its projected form, r²SCAN sees the spin density only along the direction that is being tested, so a tilt of the spins away from that direction has no exchange field.", "The finest k-mesh has 2,744 points. The directions' energies are summed on it by tetrahedra, which have no smearing but converge more slowly with the k-mesh. The density, the spin and orbital moments and the elements' shares have a Gaussian smearing of 0.1 eV. The PAW data and the cutoff, of 528 eV, are the defaults of the DFT code."]}, "run_times": {"this_property": ["r²SCAN single point (8 atoms, 7×7×7 k-mesh, spin-polarised): 12 s on 4 vCPUs (Intel Xeon).", "NumPy and SciPy, dipolar sum over the spin density: 3 s on 4 vCPUs (Intel Xeon).", "r²SCAN single point with force-theorem magnetic anisotropy, continued from the converged state (8 atoms, 7×7×7 k-mesh, 14×14×14 k-mesh for the non-self-consistent bands, spin-polarised): 2.3 min on 4 vCPUs (Intel Xeon).", "Together these used 10 vCPU-minutes."]}}